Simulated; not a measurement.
{"material": "amorphous Hf₈₆Al₁₄ oxide", "family": "amorphous high-κ oxides", "design": {"base": "Hf", "second": "Al", "second_percent": 14, "third": null, "third_percent": 0, "fourth": null, "fourth_percent": 0, "nitrogen": 0}, "nominal_atomic_percent": {"Al": 4.78, "Hf": 29.35, "O": 65.87}, "method": "One cell of this glass, which learned potentials quenched from the melt and DFT then relaxed. One cell's values scatter about the glass's. Springs kept the hot anions from pairing. So fast a quench leaves more disorder than a real glass has, and the composition may really crystallise or unmix. VASP then calculated the cells in r²SCAN+rVV10 at one k-point, without spin. A cell counts as relaxed if no force is over 0.15 eV/Å. A learned potential proposes how the ions follow a strain or a field, and directions in which it slides are pinned. That can leave one cell's modulus a fifth too high. The moduli are Voigt's averages, an upper bound. Neighbours are counted within 1.32 times the cation's usual distance to its three nearest anions, and their means are over the cations. The mean bond length averages each kind of bond's median. The formation energy is from the elements' crystals and molecules, whose runs had their own cutoff and k-meshes, with no correction. The electrons' responses are plain r²SCAN's. The spectrum is of independent electrons on a finer mesh, with the empty bands raised by HSE06's shift. Tauc's line is fitted where α is 30,000 to 200,000 per cm, and no gap is given where it ends well below the cells' lowest transitions. The index is at 633 nm, from ε∞ in a finite field, with that spectrum's dispersion.", "check_against_measurements": {"summary": "Against measurements on dense films and bulk glasses of oxides and oxynitrides, this method's mean error, and its root-mean-square error in a change, were: density 1% low and 5% (45 cases); Young's modulus 18% low and 21% (29 cases); index 1% high and 3% (34 cases); dielectric constant κ 3% low and 37% (76 cases); Tauc gap 13% low and 23% (31 cases, and 1 with no value). Over amorphous materials of all sorts, they were 1% high and 2% for 50 bond lengths, and 1% high and 13% for 53 coordination numbers. No formation energy or thermal conductivity was compared.", "properties": {"density": {"bar": "met", "least_change_taken_as_resolved": "12%"}, "Young's modulus": {"bar": "missed, with an error in a change of 21% (23% among films), against a bar of 11% and 64% for predicting no change", "least_change_taken_as_resolved": "26%"}, "refractive index": {"bar": "missed, with an error in a change of 4.1% among films, against a bar of 3.5% and 19% for predicting no change", "least_change_taken_as_resolved": "7%"}, "dielectric constant κ": {"bar": "missed, with an error in a change of 37% (45% among films), against a bar of 15% and 90% for predicting no change", "least_change_taken_as_resolved": "57%"}, "Tauc gap": {"bar": "missed, with an error in a change of 23%, against a bar of 9% and 39% for predicting no change", "least_change_taken_as_resolved": "26%"}, "mean bond length": {"bar": "missed, with an error in a change of 2.7% among films, against a bar of 2% and 22% for predicting no change", "least_change_taken_as_resolved": "4%"}, "mean coordination number": {"bar": "missed, with an error in a change of 13% (15% among films), against a bar of 10% and 69% for predicting no change", "least_change_taken_as_resolved": "17%"}}}, "atoms_in_the_cell": {"Al": 4, "Hf": 30, "O": 66}, "density_g_per_cm3": 8.521, "youngs_modulus_gpa": 137.906, "mean_coordination": 6.0, "mean_bond_length_angstrom": 2.078, "formation_energy_ev_per_atom": -3.643, "static_dielectric_constant": 15.881, "refractive_index": 2.014, "tauc_gap_ev": 5.534, "bulk_modulus_gpa": 118.401, "shear_modulus_gpa": 52.802, "electronic_dielectric_constant": 3.944, "hse06_gap_between_levels_at_gamma_ev": 5.285, "failures": [], "structure_from_the_learned_potential": {"cubic_cell_side_angstrom": 10.841, "positions_angstrom": {"Al": [[8.227, 7.341, 4.754], [2.676, 0.806, 0.929], [5.26, 10.43, 1.434], [1.82, 8.902, 5.896]], "Hf": [[1.787, 3.61, 2.294], [6.161, 7.029, 0.187], [4.817, 3.876, 4.685], [7.824, 8.036, 7.923], [7.671, 3.588, 6.229], [4.633, 4.097, 1.274], [10.427, 2.666, 7.649], [4.561, 9.661, 9.419], [2.383, 7.483, 8.489], [8.594, 10.122, 4.754], [3.094, 9.046, 3.165], [8.854, 4.887, 9.583], [9.763, 2.123, 3.724], [8.076, 9.858, 0.752], [5.163, 8.648, 5.701], [10.815, 6.876, 3.621], [8.084, 0.273, 8.416], [1.606, 0.155, 8.542], [5.864, 3.117, 9.3], [5.167, 5.898, 8.159], [9.941, 7.725, 10.57], [7.283, 2.228, 1.171], [2.744, 3.858, 7.24], [4.817, 1.264, 6.828], [7.602, 4.727, 3.073], [10.755, 9.959, 2.372], [1.463, 1.088, 5.337], [10.461, 6.034, 6.894], [1.871, 6.596, 0.998], [10.438, 1.627, 10.819]], "O": [[4.255, 7.855, 4.232], [7.558, 3.628, 10.43], [9.526, 6.869, 8.702], [1.85, 10.478, 2.008], [6.785, 0.371, 1.667], [0.214, 7.874, 1.734], [3.349, 2.42, 5.64], [0.834, 4.457, 7.526], [1.443, 8.159, 4.247], [6.358, 9.607, 8.494], [6.537, 4.972, 4.797], [6.091, 3.26, 2.662], [1.613, 1.958, 7.434], [10.352, 0.813, 8.738], [4.186, 4.939, 6.244], [2.426, 9.309, 9.365], [9.955, 1.012, 1.891], [6.245, 1.347, 8.374], [10.141, 9.804, 0.404], [3.211, 2.35, 1.552], [8.267, 0.947, 10.498], [8.544, 6.8, 6.385], [8.164, 1.126, 4.302], [5.999, 7.345, 7.032], [8.77, 3.792, 4.571], [9.666, 5.791, 0.228], [7.057, 6.558, 9.297], [10.606, 0.06, 4.242], [6.142, 5.684, 1.681], [10.53, 2.125, 5.72], [5.44, 2.461, 0.297], [7.064, 8.63, 4.769], [3.686, 4.357, 3.147], [0.485, 3.049, 1.013], [6.536, 4.402, 7.814], [8.023, 7.788, 0.666], [8.44, 2.004, 7.32], [3.667, 0.23, 8.163], [2.583, 10.3, 4.864], [9.181, 4.438, 7.464], [8.694, 9.633, 2.646], [3.367, 8.428, 6.862], [1.12, 2.353, 3.708], [8.697, 6.378, 3.364], [8.455, 9.854, 6.837], [1.052, 5.532, 2.532], [5.399, 10.59, 5.843], [1.022, 10.277, 6.769], [3.241, 7.828, 1.528], [6.002, 2.555, 5.752], [4.101, 2.955, 8.327], [5.899, 9.108, 0.398], [8.693, 3.271, 2.141], [4.514, 10.323, 2.916], [8.644, 9.216, 9.437], [4.505, 7.575, 9.467], [4.103, 0.035, 0.18], [5.178, 4.996, 10.143], [9.722, 8.343, 4.623], [0.984, 7.564, 7.043], [1.078, 7.11, 10.047], [0.085, 5.606, 5.086], [10.049, 3.259, 9.616], [2.844, 4.896, 0.729], [1.499, 0.969, 10.448], [3.128, 5.623, 8.353]]}}, "structure_relaxed_by_dft": {"cubic_cell_side_angstrom": 10.83, "positions_angstrom": {"Al": [[8.221, 7.339, 4.743], [2.661, 0.807, 0.93], [5.241, 10.419, 1.426], [1.807, 8.896, 5.895]], "Hf": [[1.792, 3.613, 2.303], [6.141, 7.018, 0.177], [4.828, 3.854, 4.675], [7.819, 8.029, 7.909], [7.673, 3.598, 6.217], [4.625, 4.104, 1.275], [10.419, 2.661, 7.643], [4.553, 9.66, 9.405], [2.392, 7.476, 8.483], [8.582, 10.115, 4.756], [3.093, 9.035, 3.163], [8.829, 4.875, 9.562], [9.759, 2.118, 3.715], [8.055, 9.833, 0.75], [5.155, 8.643, 5.703], [10.799, 6.861, 3.61], [8.088, 0.277, 8.415], [1.607, 0.165, 8.536], [5.85, 3.109, 9.301], [5.167, 5.886, 8.133], [9.927, 7.715, 10.552], [7.261, 2.22, 1.179], [2.742, 3.862, 7.226], [4.816, 1.271, 6.823], [7.601, 4.721, 3.067], [10.74, 9.935, 2.379], [1.459, 1.087, 5.334], [10.456, 6.029, 6.887], [1.86, 6.59, 0.99], [10.421, 1.63, 10.815]], "O": [[4.254, 7.841, 4.224], [7.546, 3.609, 10.426], [9.515, 6.855, 8.689], [1.839, 10.466, 2.006], [6.77, 0.357, 1.649], [0.21, 7.856, 1.718], [3.357, 2.424, 5.635], [0.827, 4.452, 7.523], [1.423, 8.178, 4.231], [6.36, 9.591, 8.495], [6.544, 4.965, 4.8], [6.082, 3.264, 2.679], [1.616, 1.962, 7.426], [10.339, 0.81, 8.731], [4.215, 4.927, 6.244], [2.423, 9.306, 9.352], [9.966, 0.999, 1.898], [6.24, 1.342, 8.376], [10.118, 9.782, 0.414], [3.201, 2.352, 1.548], [8.264, 0.943, 10.493], [8.541, 6.788, 6.369], [8.15, 1.13, 4.277], [6.0, 7.338, 7.021], [8.773, 3.789, 4.554], [9.641, 5.777, 0.225], [7.042, 6.551, 9.276], [10.588, 0.061, 4.247], [6.142, 5.668, 1.678], [10.513, 2.116, 5.719], [5.426, 2.461, 0.311], [7.05, 8.617, 4.77], [3.677, 4.356, 3.151], [0.473, 3.046, 1.036], [6.549, 4.388, 7.826], [7.999, 7.768, 0.653], [8.431, 2.003, 7.316], [3.665, 0.246, 8.164], [2.593, 10.292, 4.873], [9.174, 4.434, 7.45], [8.68, 9.626, 2.649], [3.364, 8.43, 6.855], [1.128, 2.353, 3.716], [8.704, 6.37, 3.363], [8.447, 9.842, 6.833], [1.067, 5.532, 2.533], [5.419, 10.582, 5.857], [1.014, 10.269, 6.768], [3.238, 7.824, 1.512], [6.012, 2.551, 5.755], [4.101, 2.961, 8.314], [5.873, 9.095, 0.392], [8.682, 3.256, 2.132], [4.506, 10.329, 2.918], [8.642, 9.201, 9.427], [4.49, 7.572, 9.43], [4.085, 0.042, 0.178], [5.174, 4.996, 10.133], [9.713, 8.342, 4.613], [0.985, 7.561, 7.035], [1.073, 7.107, 10.023], [0.102, 5.599, 5.08], [10.037, 3.259, 9.606], [2.841, 4.892, 0.725], [1.489, 0.976, 10.438], [3.124, 5.615, 8.331]]}}, "run_times": ["melt and quench on the learned potential PET-MAD-S 1.6 (with VASP's single points, to correct its pressure), 3 runs (97 atoms): 2,963 to 7,247 s each on 4 vCPUs (AMD EPYC, Intel Xeon).", "r²SCAN+rVV10 relaxation in VASP, 6 runs (97 to 102 atoms): 261 to 486 s each on 16 vCPUs (AMD EPYC, Intel Xeon).", "r²SCAN response to a field in VASP, 4 runs (97 to 102 atoms): 1,093 to 2,448 s each on 16 vCPUs (AMD EPYC, Intel Xeon).", "r²SCAN+rVV10 force constants in VASP, 4 runs (97 to 102 atoms): 506 to 1,133 s each on 16 vCPUs (AMD EPYC).", "r²SCAN+rVV10 elastic constants in VASP, 5 runs (97 to 102 atoms): 752 to 1,964 s each on 16 vCPUs (AMD EPYC, Intel Xeon).", "HSE06 levels in VASP, 4 runs (97 to 102 atoms): 182 to 470 s each on 16 vCPUs (AMD EPYC, Intel Xeon).", "r²SCAN optical spectrum in VASP, 4 runs (97 to 102 atoms): 512 to 735 s each on 16 vCPUs (AMD EPYC, Intel Xeon).", "melt and quench on the learned potential PET-MAD-S 1.6, 3 runs (100 to 102 atoms): 5,685 to 9,677 s each on 4 vCPUs (AMD EPYC).", "r²SCAN+rVV10 elastic constants in VASP, with no result: 1,196 s on 16 vCPUs (AMD EPYC)."]}